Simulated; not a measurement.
{"formula": "BiCuOSe", "space_group": "P4/nmm", "property": "relaxed structure and ground state", "method": {"name": "vdW-DF3-opt2", "program": "VASP 6.6.1", "in_general": "The crystal is relaxed with density functional theory in VASP, a plane-wave PAW code, using vdW-DF3-opt2, a nonlocal van der Waals functional, with spin. DFT starts from a learned potential's guess (PET-MAD or PET-OMat) where that lies near the starting structure, and from the starting structure too where the guess goes far. A few collinear magnetic orders are tried wherever a moment survives, and the relaxation keeps the starting symmetry unless such an order lowers it. All this is at 0 K, for perfectly ordered crystals, without zero-point energy, spin–orbit coupling or a Hubbard U. VASP gives the energies, forces and stresses, and our own optimiser moves the atoms and the cell, with the stress corrected for the finite cutoff.", "caveats": ["Spin–orbit coupling, which is left out, may narrow or close this gap. In our tests on 266 insulators with bismuth, pooled over methods from PBE and r²SCAN to hybrids and G₀W₀, it took 0.45 eV off the gap in the median, and up to 1.7."]}, "values": {"volume_Å3_per_atom": 17.36, "density_g_per_cm3": 8.79, "formation_energy_eV_per_atom": -0.729, "band_gap_eV": 0.28, "least_direct_gap_eV": 0.36, "magnetic_order": "none"}, "structure": {"origin_choice": 2, "cell": {"a": 3.929, "c": 8.998}, "sites": [["Bi", "2c", 0.25, 0.25, 0.3593], ["Cu", "2a", 0.75, 0.25, 0], ["O", "2b", 0.75, 0.25, 0.5], ["Se", "2c", 0.25, 0.25, 0.8251]], "relaxed_in": "vdW-DF3-opt2", "starting_structure": "a calculated one from the Materials Project", "before_relaxation": {"space_group": "P4/nmm", "origin_choice": 2, "cell": {"a": 3.95, "c": 9.068}, "sites": [["Bi", "2c", 0.25, 0.25, 0.3602], ["Cu", "2a", 0.75, 0.25, 0], ["O", "2b", 0.75, 0.25, 0.5], ["Se", "2c", 0.25, 0.25, 0.8272]]}}, "notes_on_the_results": {"notes": ["Relaxed BiCuOSe: space group P4/nmm, 8 atoms in the primitive cell, 17.36 Å³ per atom, 8.79 g/cm³", "Neighbours: Bi has 4 O at 2.34 Å and 4 Se at 3.24 Å. Cu has 4 Se at 2.52 Å and 4 Cu at 2.78 Å [CuSe₄ tetrahedron, angles 103 to 113°]. O has 4 Bi at 2.34 Å. Se has 4 Cu at 2.52 Å and 4 Bi at 3.24 Å. The shortest Bi–Bi distance is 3.76 Å and Bi–Cu 3.78 Å.", "The strongest bonds, judged by their lengths, form layers, but the longer bonds between those, of which the shortest is Bi–Se at 3.24 Å, add up to enough for the network to count as three-dimensional.", "Formation energy: −0.729 eV per atom, from rhombohedral Bi (space group R-3m), fcc Cu (space group Fm-3m), O₂ molecules and trigonal Se (space group P3_121).", "Magnetism: no moments survive from a start with parallel spins.", "Band gap (vdW-DF3-opt2): 0.28 eV, indirect, from a point near k = (0.17, 0.17, 0) to Z. The least direct gap is 0.36 eV, at Z. Spin–orbit coupling, which is left out, may narrow or close this gap. In our tests on 266 insulators with bismuth, pooled over methods from PBE and r²SCAN to hybrids and G₀W₀, it took 0.45 eV off the gap in the median, and up to 1.7. Here k is in the reciprocal axes of the conventional cell."]}, "run_times": {"this_calculation": ["VASP, vdW-DF3-opt2 single point, 2 runs (8 atoms): 36 s (32 k-points, spin-polarised, light settings) and 1.7 min (144 k-points) on 16 vCPUs (AMD EPYC).", "The learned potential PET-OMat, finite-difference Hessian to precondition DFT's relaxation, 2 runs (8 atoms): 7 to 8 s each on 4 vCPUs (Intel Xeon).", "VASP, vdW-DF3-opt2 relaxation, 2 runs (8 atoms): 1.8 min (144 k-points, 3 steps) and 3.6 min (72 k-points, 4 steps) on 16 vCPUs.", "VASP, vdW-DF3-opt2 single point with band energies (8 atoms, 144 k-points, bands at 142 k-points): 2.5 min on 16 vCPUs (AMD EPYC).", "Together these used 2.7 vCPU-hours."]}}